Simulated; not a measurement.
{"formula": "CsV2WO8", "space_group": "P-3m1", "property": "plasma frequency and Fermi velocity", "method": {"name": "r²SCAN+U (U = 1 eV on V and 3 eV on W)", "program": "The DFT code and BoltzTraP2 26.3.1", "known_error": "In our tests on 28 metals, its plasma frequencies missed the measured ones by 13% in the median and were mostly too high, most of all in the magnets Fe and FeSn, at 1.7 and 2.6 times the measured."}, "notes": ["BoltzTraP2 interpolated the bands from 318 irreducible k-points. The sums over the Fermi surface are at 300 K, without spin–orbit coupling. The plasma frequency is Drude's, unscreened. All electrons are taken to have one mean free path λ, which isn't calculated. Correlations that make electrons heavier are left out.", "These figures depend on the U, and this method can leave a real Mott insulator metallic.", "These are the figures of the magnetic order that is given, and can change much with that order.", "The remaining notes are on the crystal's structure and ground state.", "The magnetic orders were compared without spin–orbit coupling, which is strong on W, and can change which is lowest.", "r²SCAN+U can choose the wrong magnetic order, or give one to a crystal that really has none.", "A U can give moments to a compound with one d electron that really has none, as it does the metal SrVO₃, and VO₂, whose ions really pair."], "caution": "Some of these results are doubtful; see the notes after them.", "values": {"plasma_frequency_eV": 1.48, "rms_fermi_velocity_1e5_m_per_s": 3.82, "resistivity_times_mean_free_path_1e-16_ohm_m2": 86.9, "lowest_plasma_frequency_eV": 0.14, "highest_plasma_frequency_eV": 1.81, "resistivity_times_mean_free_path_along_best_axis_1e-16_ohm_m2": 58.1, "resistivity_times_mean_free_path_along_worst_axis_1e-16_ohm_m2": null, "spin_polarisation_of_current_percent": 100}, "structure": {"cell": {"a": 5.57, "c": 8.205}, "sites": [["Cs", "1a", 0, 0, 0], ["V", "2d", "1/3", "2/3", 0.2907], ["W", "1b", 0, 0, 0.5], ["O", "2d", "1/3", "2/3", 0.0937], ["O", "6i", 0.1618, 0.8382, 0.3626]], "relaxed_in": "r²SCAN+U (U = 1 eV on V and 3 eV on W)", "starting_structure": "a calculated one from the Alexandria database"}, "ground_state": {"method": "r²SCAN+U", "program": "dft", "energy_above_hull_meV_per_atom": 45, "magnetic_order": "ferromagnetic", "kind_of_order_is_decided_in_this_method": false}, "notes_on_the_results": {"notes": ["The plasma frequency is 1.81 eV in the ab plane and 0.14 along c, with a root mean square of 1.48.", "The resistivity times λ is 58.1 × 10⁻¹⁶ Ω m² in the ab plane and 9100 along c, with a harmonic mean of 86.9. A product of over 999 isn't given as a value, since it is only rough, and the k-mesh's noise can make it far too low.", "The mean plasma frequency is 1.48 eV for the majority spin and 0.00 eV for the minority spin, which add in squares. In these sums the two spins have 0.11 and 0.00 states per eV and atom. With one relaxation time, the current's spin polarisation is 100%, in favour of the majority spin.", "A plasma frequency under 0.2 eV may be mostly the k-mesh's noise.", "The remaining notes are on the crystal's structure and ground state.", "The magnetic order is undecided, since the lowest states are too close to rank with confidence.", "The V and W ions lie on a symmetry axis and, by a rough count from the net moment, may have their d level partly filled, and no run started from a Jahn–Teller distortion that alternates from ion to ion. So r²SCAN+U could have missed a gap that needs such a distortion, or an order of the orbitals or charges.", "The ground state's Fermi level lies about 0.7 eV above a gap of about 2.0 eV, with 1 electron between them for every 12 atoms.", "The crystal comes out as a metal with its U, which suits insulators: a U favours moments, and an order of charges or orbitals that would open a gap can be missed."]}, "run_times": {"this_property": ["r²SCAN+U single point with band energies, 5 runs (12 atoms, 576 k-points, spin-polarised): from 12 s (bands at 127 k-points) to 47 s (bands at 320 k-points) on 16 vCPUs, summing to 1.9 min.", "BoltzTraP2, band interpolation and Boltzmann transport, 3 runs (12 atoms, 4 bands): from 2 s (54 irreducible k-points) to 2 s (318 irreducible k-points) on 4 vCPUs (Intel Xeon), summing to 6 s.", "Together these used 31 vCPU-minutes."]}}